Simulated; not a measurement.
{"formula": "C6H13NO2", "space_group": "P1", "property": "electric field gradients and quadrupole couplings", "method": {"name": "r²SCAN+rVV10", "program": "dft", "known_error": "In our tests on 74 crystals, 83 quadrupole couplings of various elements lay typically 10% from the measured ones, and within 25% four times in five, though small ones can be far off."}, "notes": ["The gradients are for atoms at rest. Vzz is the tensor's principal value of largest size. A coupling is the size of eQVzz/h, for the isotope's tabulated quadrupole moment Q (Stone, IAEA, INDC(NDS)-0833, 2021). A site's number counts its element's sites in the structure's order.", "Our tests had no ²H, and no ¹⁴N in a molecule. Where water or a CH₃, NH₃ or NH₄ group turns, a measured coupling is an average, and can be far smaller.", "The remaining notes are on the crystal's structure and ground state.", "In a crystal of molecules, the gap in r²SCAN+rVV10 was typically 35 to 45% narrower than by G₀W₀ in our tests."], "caution": "Some of these results are doubtful; see the notes after them.", "values": {"sites": {"C1": {"Vzz_1e21_V_per_m2": 3.81, "asymmetry": 0.22}, "C2": {"Vzz_1e21_V_per_m2": 3.34, "asymmetry": 0.09}, "C3": {"Vzz_1e21_V_per_m2": 0.5, "asymmetry": 0.88}, "C4": {"Vzz_1e21_V_per_m2": 0.99, "asymmetry": 0.32}, "C5": {"Vzz_1e21_V_per_m2": 0.62, "asymmetry": 0.55}, "C6": {"Vzz_1e21_V_per_m2": 0.98, "asymmetry": 0.47}, "C7": {"Vzz_1e21_V_per_m2": 0.32, "asymmetry": 0.5}, "C8": {"Vzz_1e21_V_per_m2": 3.33, "asymmetry": 0.12}, "C9": {"Vzz_1e21_V_per_m2": 3.81, "asymmetry": 0.22}, "C10": {"Vzz_1e21_V_per_m2": -0.66, "asymmetry": 0.5}, "C11": {"Vzz_1e21_V_per_m2": -0.76, "asymmetry": 0.73}, "C12": {"Vzz_1e21_V_per_m2": 0.38, "asymmetry": 0.28}, "H1": {"Vzz_1e21_V_per_m2": 2.73, "asymmetry": 0.04, "isotope": "2H", "quadrupole_coupling_size_MHz": 0.188, "highest_NQR_line_MHz": 0.143}, "H2": {"Vzz_1e21_V_per_m2": 2.81, "asymmetry": 0.03, "isotope": "2H", "quadrupole_coupling_size_MHz": 0.195, "highest_NQR_line_MHz": 0.147}, "H3": {"Vzz_1e21_V_per_m2": 2.63, "asymmetry": 0.05, "isotope": "2H", "quadrupole_coupling_size_MHz": 0.182, "highest_NQR_line_MHz": 0.138}, "H4": {"Vzz_1e21_V_per_m2": 2.76, "asymmetry": 0.01, "isotope": "2H", "quadrupole_coupling_size_MHz": 0.191, "highest_NQR_line_MHz": 0.143}, "H5": {"Vzz_1e21_V_per_m2": 1.99, "asymmetry": 0.03, "isotope": "2H", "quadrupole_coupling_size_MHz": 0.138, "highest_NQR_line_MHz": 0.104}, "H6": {"Vzz_1e21_V_per_m2": 2.76, "asymmetry": 0.03, "isotope": "2H", "quadrupole_coupling_size_MHz": 0.191, "highest_NQR_line_MHz": 0.144}, "H7": {"Vzz_1e21_V_per_m2": 2.43, "asymmetry": 0.04, "isotope": "2H", "quadrupole_coupling_size_MHz": 0.168, "highest_NQR_line_MHz": 0.128}, "H8": {"Vzz_1e21_V_per_m2": 2.85, "asymmetry": 0.02, "isotope": "2H", "quadrupole_coupling_size_MHz": 0.197, "highest_NQR_line_MHz": 0.148}, "H9": {"Vzz_1e21_V_per_m2": 2.42, "asymmetry": 0.04, "isotope": "2H", "quadrupole_coupling_size_MHz": 0.167, "highest_NQR_line_MHz": 0.127}, "H10": {"Vzz_1e21_V_per_m2": 2.66, "asymmetry": 0.04, "isotope": "2H", "quadrupole_coupling_size_MHz": 0.184, "highest_NQR_line_MHz": 0.14}, "H11": {"Vzz_1e21_V_per_m2": 2.72, "asymmetry": 0.03, "isotope": "2H", "quadrupole_coupling_size_MHz": 0.188, "highest_NQR_line_MHz": 0.143}, "H12": {"Vzz_1e21_V_per_m2": 2.8, "asymmetry": 0.02, "isotope": "2H", "quadrupole_coupling_size_MHz": 0.194, "highest_NQR_line_MHz": 0.146}, "H13": {"Vzz_1e21_V_per_m2": 2.78, "asymmetry": 0.03, "isotope": "2H", "quadrupole_coupling_size_MHz": 0.192, "highest_NQR_line_MHz": 0.145}, "H14": {"Vzz_1e21_V_per_m2": 2.67, "asymmetry": 0.05, "isotope": "2H", "quadrupole_coupling_size_MHz": 0.185, "highest_NQR_line_MHz": 0.141}, "H15": {"Vzz_1e21_V_per_m2": 1.93, "asymmetry": 0.03, "isotope": "2H", "quadrupole_coupling_size_MHz": 0.134, "highest_NQR_line_MHz": 0.101}, "H16": {"Vzz_1e21_V_per_m2": 2.71, "asymmetry": 0.01, "isotope": "2H", "quadrupole_coupling_size_MHz": 0.187, "highest_NQR_line_MHz": 0.141}, "H17": {"Vzz_1e21_V_per_m2": 2.69, "asymmetry": 0.04, "isotope": "2H", "quadrupole_coupling_size_MHz": 0.186, "highest_NQR_line_MHz": 0.141}, "H18": {"Vzz_1e21_V_per_m2": 2.84, "asymmetry": 0.02, "isotope": "2H", "quadrupole_coupling_size_MHz": 0.196, "highest_NQR_line_MHz": 0.148}, "H19": {"Vzz_1e21_V_per_m2": 2.81, "asymmetry": 0.03, "isotope": "2H", "quadrupole_coupling_size_MHz": 0.194, "highest_NQR_line_MHz": 0.147}, "H20": {"Vzz_1e21_V_per_m2": 2.75, "asymmetry": 0.02, "isotope": "2H", "quadrupole_coupling_size_MHz": 0.19, "highest_NQR_line_MHz": 0.143}, "H21": {"Vzz_1e21_V_per_m2": 2.67, "asymmetry": 0.09, "isotope": "2H", "quadrupole_coupling_size_MHz": 0.185, "highest_NQR_line_MHz": 0.143}, "H22": {"Vzz_1e21_V_per_m2": 2.65, "asymmetry": 0.01, "isotope": "2H", "quadrupole_coupling_size_MHz": 0.183, "highest_NQR_line_MHz": 0.138}, "H23": {"Vzz_1e21_V_per_m2": 2.66, "asymmetry": 0.08, "isotope": "2H", "quadrupole_coupling_size_MHz": 0.184, "highest_NQR_line_MHz": 0.141}, "H24": {"Vzz_1e21_V_per_m2": 2.79, "asymmetry": 0.02, "isotope": "2H", "quadrupole_coupling_size_MHz": 0.193, "highest_NQR_line_MHz": 0.146}, "H25": {"Vzz_1e21_V_per_m2": 2.77, "asymmetry": 0.04, "isotope": "2H", "quadrupole_coupling_size_MHz": 0.191, "highest_NQR_line_MHz": 0.145}, "H26": {"Vzz_1e21_V_per_m2": 2.82, "asymmetry": 0.02, "isotope": "2H", "quadrupole_coupling_size_MHz": 0.195, "highest_NQR_line_MHz": 0.147}, "O1": {"Vzz_1e21_V_per_m2": -12.4, "asymmetry": 0.49, "isotope": "17O", "quadrupole_coupling_size_MHz": 7.7, "highest_NQR_line_MHz": 2.21}, "O2": {"Vzz_1e21_V_per_m2": -12.2, "asymmetry": 0.54, "isotope": "17O", "quadrupole_coupling_size_MHz": 7.56, "highest_NQR_line_MHz": 2.16}, "O3": {"Vzz_1e21_V_per_m2": -12.6, "asymmetry": 0.55, "isotope": "17O", "quadrupole_coupling_size_MHz": 7.81, "highest_NQR_line_MHz": 2.22}, "O4": {"Vzz_1e21_V_per_m2": -12.8, "asymmetry": 0.52, "isotope": "17O", "quadrupole_coupling_size_MHz": 7.94, "highest_NQR_line_MHz": 2.27}, "N1": {"Vzz_1e21_V_per_m2": 2.57, "asymmetry": 0.53, "Vzz_axis": "towards a neighbouring C", "isotope": "14N", "quadrupole_coupling_size_MHz": 1.27, "highest_NQR_line_MHz": 1.12}, "N2": {"Vzz_1e21_V_per_m2": 2.67, "asymmetry": 0.54, "Vzz_axis": "towards a neighbouring C", "isotope": "14N", "quadrupole_coupling_size_MHz": 1.32, "highest_NQR_line_MHz": 1.17}}}, "structure": {"cell": {"a": 5.088, "b": 5.377, "c": 13.363, "alpha": 92.7, "beta": 98.01, "gamma": 111.28}, "sites": [["C", "1a", 0, 0, 0], ["C", "1a", 0.0039, 0.7222, 0.0183], ["C", "1a", 0.0583, 0.3545, 0.5651], ["C", "1a", 0.0744, 0.692, 0.1319], ["C", "1a", 0.3098, 0.9446, 0.1886], ["C", "1a", 0.6303, 0.0893, 0.6423], ["C", "1a", 0.6471, 0.978, 0.4605], ["C", "1a", 0.757, 0.0977, 0.7536], ["C", "1a", 0.7732, 0.8263, 0.7763], ["C", "1a", 0.8255, 0.079, 0.5662], ["C", "1a", 0.8058, 0.612, 0.1809], ["C", "1a", 0.8514, 0.5243, 0.2865], ["H", "1a", 0.1838, 0.4383, 0.6405], ["H", "1a", 0.2044, 0.3434, 0.5138], ["H", "1a", 0.1495, 0.5245, 0.1341], ["H", "1a", 0.169, 0.6927, 0.8864], ["H", "1a", 0.2103, 0.4748, 0.9683], ["H", "1a", 0.2264, 0.1043, 0.1975], ["H", "1a", 0.3565, 0.0269, 0.795], ["H", "1a", 0.3888, 0.9072, 0.2642], ["H", "1a", 0.4229, 0.807, 0.9891], ["H", "1a", 0.4278, 0.9156, 0.6254], ["H", "1a", 0.491, 1.0195, 0.1485], ["H", "1a", 0.4919, 0.7732, 0.4579], ["H", "1a", 0.5285, 0.1064, 0.4385], ["H", "1a", 0.5781, 0.2688, 0.6342], ["H", "1a", 0.5721, 0.3567, 0.8109], ["H", "1a", 0.6267, 0.1417, 0.8931], ["H", "1a", 0.6341, 0.4488, 0.1316], ["H", "1a", 0.654, 0.4623, 0.3184], ["H", "1a", 0.7823, 0.9807, 0.4035], ["H", "1a", 0.7374, 0.7823, 0.1849], ["H", "1a", 0.7943, 0.5702, 0.9869], ["H", "1a", 0.9273, 0.9374, 0.5887], ["H", "1a", 0.9692, 0.2564, 0.7729], ["H", "1a", 0.92, 0.3536, 0.2838], ["H", "1a", 0.9615, 0.4959, 0.538], ["H", "1a", 1.0136, 0.6851, 0.3396], ["O", "1a", 0.2163, 0.1656, 0.9721], ["O", "1a", 0.5557, 0.6583, 0.803], ["O", "1a", 0.7814, 0.0449, 0.0151], ["O", "1a", 0.9972, 0.7874, 0.7649], ["N", "1a", 0.2154, 0.6714, 0.9624], ["N", "1a", 0.5672, 0.1599, 0.8175]], "relaxed_in": "r²SCAN+rVV10", "starting_structure": "a measured one from the Crystallography Open Database"}, "ground_state": {"method": "r²SCAN+rVV10", "program": "dft", "energy_above_hull_meV_per_atom": 63, "magnetic_order": "none"}, "notes_on_the_results": {"notes": ["By Löwdin's projections, N1's p orbital along the axis of Vzz holds 1.26 electrons, and the two across it 1.42 each on average; N2's p orbital along the axis of Vzz holds 1.26 electrons, and the two across it 1.42 each on average. These counts move charge from anions to cations, so they compare only between sites with like neighbours, and to about 0.03 electron. In our tests an imbalance of under 0.2 electron followed the gradient poorly.", "Where the asymmetry is near 1, Vzz's sign and axis say little.", "The remaining notes are on the crystal's structure and ground state.", "Its volume ends 6% smaller than in the measured structure from which it began. The calculation leaves out thermal and zero-point expansion."]}, "run_times": {"this_property": ["r²SCAN+rVV10 single point with electric field gradients (44 atoms, 140 k-points): 28 s on 16 vCPUs (AMD EPYC).", "r²SCAN+rVV10 single point (44 atoms, 140 k-points): 33 s on 16 vCPUs (AMD EPYC).", "Together these used 16 vCPU-minutes."]}}